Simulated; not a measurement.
{"formula": "Ba4Mn3ThO12", "space_group": "R-3m", "property": "refractive index and optical absorption", "method": {"name": "r²SCAN+U by independent particles, moved to HSE06's gap, without excitons, local fields, phonons or spin–orbit coupling", "program": "dft", "known_error": "We have no test on magnets, and in our tests on 54 other crystals with direct gaps over 1.2 eV, it missed the refractive index measured below the gap by 3% on average."}, "notes": ["In a magnet one shift for all transitions is crude, and those within an ion's own shell, which colour many such crystals, are missing. Its magnetic order, with its orbitals, has less symmetry than the given structure, and so adds to any difference between polarisations. Domains, or warmth, would average that part out.", "The onsets share the error of HSE06's gap. In our tests on 44 magnetic insulators of 3d metals, HSE06 missed the measured gap, mostly an edge of absorption, by 0.7 eV on average, and was usually too wide.", "The remaining notes are on the crystal's structure and ground state.", "In our tests on oxides, the gap in r²SCAN with a U missed measured ones by 0.5 eV on average, and was about as often too wide as too narrow.", "r²SCAN+U can choose the wrong magnetic order, or give one to a crystal that really has none."], "caution": "Some of these results are doubtful; see the notes after them.", "structure": {"cell": {"a": 5.834, "c": 29.235}, "sites": [["Ba", "6c", 0, 0, 0.2228], ["Ba", "6c", 0, 0, 0.3681], ["Mn", "3a", 0, 0, 0], ["Mn", "6c", 0, 0, 0.0857], ["Th", "3b", 0, 0, 0.5], ["O", "18h", 0.1462, 0.8538, 0.9589], ["O", "18h", 0.155, 0.845, 0.1199]], "relaxed_in": "r²SCAN+U (U = 1.7 eV on Mn)", "starting_structure": "a guess, made by putting other elements into another crystal's structure, and relaxing or resizing it with learned potentials"}, "values": {"refractive_index_at_long_wavelengths": 2.16, "electronic_permittivity": 4.69, "refractive_index_at_589_nm": 2.24, "refractive_index_at_589_nm_by_polarisation": {"across c": 2.2, "along c": 2.31}, "birefringence_at_long_wavelengths": 0.092, "birefringence_at_589_nm": 0.112, "abbe_number": 20, "onset_of_direct_absorption_at_1_per_μm_eV": 4.21, "onset_above_band_gap_eV": 0.13, "onset_of_direct_absorption_at_10_per_μm_eV": 4.35, "direct_absorption_at_589_nm_per_μm": 0, "efficiency_of_an_ideal_solar_cell_0.5_μm_thick_by_direct_absorption_percent": 0.0}, "ground_state": {"method": "r²SCAN+U", "program": "dft", "energy_above_hull_meV_per_atom": 10, "magnetic_order": "antiferromagnetic"}, "notes_on_the_results": {"notes": ["Every transition is moved up by 1.14 eV, which makes the least direct gap 4.08 eV, as in HSE06. That is also its band gap.", "The transition across r²SCAN+U's least direct gap is forbidden or nearly so: its Kane energy 2|p|²/m is under 0.01 eV. The first transition at that point whose mean Kane energy is 1 eV or more lies 0.59 eV higher.", "The polarisations' onsets lie close together: their spread, from where one reaches 1 per μm to where all do, is 0.05 eV.", "Up to 11 eV, the mean ε₂, smoothed by 0.1 eV, has peaks of 5.6 at 4.6 eV, 6.7 at 6.2 eV and 5.5 at 8.1 eV.", "The order of its spins splits polarisations that the given structure makes alike, so the spread of the onsets is unsure, and the birefringence may owe something to that order."]}, "run_times": {"this_property": ["HSE06 single point with band energies (40 atoms, 12 k-points, bands at 3 k-points, spin-polarised): 46 s on 32 vCPUs (AMD EPYC).", "r²SCAN+U single point with independent-particle optics (40 atoms, 80 k-points, 385 bands, k·p interpolation between the k-points, spin-polarised): 7.7 min on 16 vCPUs (Intel Xeon).", "r²SCAN+U single point with independent-particle optics (40 atoms, 80 k-points, 1 k-point for the optics, 157 empty bands, spin-polarised): 5.5 min on 16 vCPUs (Intel Xeon).", "Together these used 3.9 vCPU-hours."]}}